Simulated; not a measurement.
{"formula": "FeTi4Te8", "space_group": "C2/m", "property": "magnetic ground state among collinear orders", "method": {"name": "r²SCAN+rVV10", "program": "dft", "known_error": "On metals of V to Ni other than oxides and halides in our tests, it told rightly whether a magnet has a net moment or is an antiferromagnet in 82 of 96, made strong magnets' net moments 14% too large on average, and gave moments to 13 of 22 that have no magnetic order. Its competing phases and elements may have used any of our builds. Put on one zero, their energies agreed within 0.13 meV per atom in nine of ten, but about one magnetic run in fifty ended in another state."}, "notes": ["The moments are spins alone, and a site's is that within a sphere whose radius is about 0.4 of its atom's shortest bond.", "A label such as Ti1 counts that element's sites, in the structure's order.", "The values with spin–orbit coupling rest on a further run, with no atom moved and the spins started along c. All the others leave it out.", "The polarisation is averaged over about 0.1 eV.", "Moments that are too large can reverse the polarisation's sign, as they do in iron.", "In our tests, without rVV10, r²SCAN made most magnetic metals' net moments too large, a few by over half. A weak moment can be several times too large, and even a large one may not be real.", "r²SCAN puts the magnetic metals Cr, Fe and Co too low in energy beside many of their compounds, so this crystal's energy above the hull may be too high."], "caution": "Some of these results are doubtful; see the notes after them.", "values": {"magnetic_order": "ferrimagnetic", "kind_of_order_is_decided_in_this_method": false, "net_moment_μB_per_formula_unit": 0.26, "magnetisation_T": 0.009, "site_moments_μB": {"Fe": [3.06, -3.09], "Ti1": 0.12, "Ti2": [0.32, -0.27], "Te3": [0.02, -0.02]}, "spin_polarisation_at_fermi_level_percent": 15, "with_spin_orbit": {"sizes_of_spin_moments_μB": {"Fe": 3.07, "Ti": {"from": 0.23, "to": 0.38}}, "net_spin_moment_μB_per_formula_unit": 0.54}, "without_it_on_the_same_k_points": {"sizes_of_spin_moments_μB": {"Fe": 3.08, "Ti": {"from": 0.2, "to": 0.37}}, "net_spin_moment_μB_per_formula_unit": 0.46}, "list_of_orders": [{"order": "parallel spins on Fe with Ti1 and Ti2 opposed", "energy_meV_per_magnetic_atom": 0}, {"order": "the ground state's order (spins opposed in none of the Fe–Fe pairs at 7.46 Å and all at 7.70 Å)", "energy_meV_per_magnetic_atom": 0.3}, {"order": "spins opposed in half of the Fe–Fe pairs at 7.46 Å and half at 7.70 Å", "energy_meV_per_magnetic_atom": 1.8}, {"order": "spins opposed in all of the Fe–Fe pairs at 7.46 Å and all at 7.70 Å", "energy_meV_per_magnetic_atom": 10.4}]}, "structure": {"cell": {"a": 12.721, "b": 7.723, "c": 9.206, "beta": 133.55}, "sites": [["Fe", "2a", 0, 0, 0], ["Ti", "4h", 0, 0.2655, 0.5], ["Ti", "4i", 0.2494, 0, 0.0115], ["Te", "4i", 0.0447, 0, 0.3373], ["Te", "4i", 0.4508, 0, 0.6688], ["Te", "8j", 0.2044, 0.2573, 0.1703]], "relaxed_in": "r²SCAN+rVV10", "starting_structure": "a guess, made by putting other elements into another crystal's structure, and relaxing or resizing it with learned potentials"}, "ground_state": {"method": "r²SCAN+rVV10", "program": "dft", "energy_above_hull_meV_per_atom": 41}, "notes_on_the_results": {"notes": ["Another order lies about as low in the rougher runs, and the net moment is small, so the kind of order isn't decided.", "By their coarse meshes of k-points, the list's energies can be several meV off.", "Spins are parallel out to 7.44 Å, and opposed in 2/3 of the Fe–Fe pairs at 7.71 Å and in all at 9.21 Å.", "This is the lowest state found from eight collinear starts. The list's distances and energies, per Fe, are from rougher runs with fewer k-points, on the structure relaxed from parallel spins. With the two compared states relaxed and with the full k-points, this state lies 5.2 meV per Fe below the state whose large Fe spins are parallel. The list leaves out further states, from +14.5 up."]}}